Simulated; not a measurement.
{"formula": "Ba3Ga(BO3)3", "space_group": "R-3", "property": "lattice thermal conductivity", "of": {"temperature_K": 600}, "method": {"name": "the phonons' Boltzmann equation with three-phonon, four-phonon and isotope scattering, and wave-like tunnelling between branches, on forces from r²SCAN", "program": "The DFT code, phono3py 4.13 and FourPhonon 1.3, with our own scripts for the force constants", "known_error": "In our test of r²SCAN near 300 K on 7 crystals with such strongly damped phonons, it was typically a factor of 1.4 from the measured value, and mostly too low."}, "notes": ["The crystal is taken as perfectly ordered, and any mixing of its elements on one kind of site, as in a solid solution, would usually lower the conductivity, and greatly if their masses differ widely.", "The conductivity is a mean over directions, for the perfect lattice as it is at 0 K, whether or not that survives to this temperature.", "The force constants were fitted to the forces in 48 randomly displaced supercells, with Born charges found by perturbation theory with r²SCAN.", "The strongest bonds set the cubic forces' share, which says little of a loosely held atom.", "The carriers' medians are weighted by the heat that each mode carries, and that of the free path needn't be the product of the other two. These medians follow whichever modes still carry the heat, so more scattering can raise them.", "Branches are counted from the lowest at each wavevector.", "The phonons' mesh has 135 wavevectors, and a listed mode's share of the heat is that of all its equivalent wavevectors together. The modes nearest Γ also stand for the longer waves that the mesh misses, so their shares, and those of the lowest frequencies, depend on the mesh.", "Tunnelling between branches is in the conductivity, and is left out of the shares of the heat and of the medians.", "Wavevectors q are in the reciprocal axes of the conventional cell.", "The remaining notes are on the crystal's structure and ground state.", "The gap in r²SCAN is typically 20 to 30% too narrow, by our tests."], "caution": "Some of these results are doubtful; see the notes after them.", "values": {"conductivity_W_per_m_K": 1.7, "conductivity_by_axis_W_per_m_K": {"a": 1.5, "b": 1.5, "c": 2.1}, "isotopically_pure_conductivity_W_per_m_K": 1.7, "conductivity_in_100_nm_grains_W_per_m_K": 1.4, "conductivity_by_axis_within_one_100_nm_grain_W_per_m_K": {"a": 1.3, "b": 1.3, "c": 1.7}, "frequency_below_which_heat_is_carried_in_100_nm_grains_cm-1": {"50%": 51, "90%": 152}, "percent_of_heat_by_the_lowest_three_branches_in_100_nm_grains": 79, "lattice_thermal_diffusivity_mm2_per_s": 0.61, "isochoric_heat_capacity_MJ_per_m3_K": 2.74, "heat_carriers": {"median_free_path_nm": 23, "median_speed_km_per_s": 2.9, "median_lifetime_ps": 6.2, "percent_of_heat_capacity_that_carries_half_the_heat": 0.43}, "frequency_below_which_heat_is_carried_cm-1": {"50%": 51, "90%": 117}, "percent_of_heat_by_frequency_cm-1": {"0 to 40": 32, "40 to 60": 37, "60 to 80": 15, "80 to 100": 3, "100 to 120": 2, "120 to 140": 2, "140 to 160": 1, "160 to 180": 2, "180 to 200": 1, "over 200": 4}, "percent_of_heat_by_branch": {"1": 26, "2": 26, "3": 31, "4": 1, "5": 1, "6": 1, "7 to 96": 14}, "modes_that_carry_the_most_heat": [{"branch": 3, "at": "q = (1/3, 0, 0)", "equivalent_wavevectors": 6, "frequency_cm-1": 52, "speed_km_per_s": 4.7, "lifetime_ps": 7.4, "percent_of_heat": 11.4}, {"branch": 3, "at": "q = (0, 0, 1/5)", "equivalent_wavevectors": 2, "frequency_cm-1": 45, "speed_km_per_s": 5.7, "lifetime_ps": 16, "percent_of_heat": 8.7}, {"branch": 2, "at": "q = (1/3, 0, 0)", "equivalent_wavevectors": 6, "frequency_cm-1": 33, "speed_km_per_s": 3.1, "lifetime_ps": 8.3, "percent_of_heat": 5.7}, {"branch": 3, "at": "q = (1/3, 0, 1/5)", "equivalent_wavevectors": 6, "frequency_cm-1": 66, "speed_km_per_s": 4.3, "lifetime_ps": 5.4, "percent_of_heat": 5.6}, {"branch": 1, "at": "q = (1/3, 0, 0)", "equivalent_wavevectors": 6, "frequency_cm-1": 26, "speed_km_per_s": 2.5, "lifetime_ps": 12, "percent_of_heat": 5.5}, {"branch": 1, "at": "q = (0, 1/3, 1/5)", "equivalent_wavevectors": 6, "frequency_cm-1": 35, "speed_km_per_s": 2.9, "lifetime_ps": 10, "percent_of_heat": 4.8}, {"branch": 2, "at": "q = (0, 1/3, 1/5)", "equivalent_wavevectors": 6, "frequency_cm-1": 38, "speed_km_per_s": 2.7, "lifetime_ps": 11, "percent_of_heat": 4.7}, {"branch": 3, "at": "q = (0, 1/3, 1/5)", "equivalent_wavevectors": 6, "frequency_cm-1": 65, "speed_km_per_s": 4.3, "lifetime_ps": 4.3, "percent_of_heat": 4.5}], "heat_capacity_weighted_anharmonic_linewidth_percent_of_frequency": 4.7, "cubic_forces_at_classical_thermal_displacements_percent_of_harmonic": 20, "four_phonon_percent_of_heat_carrying_phonons_scattering": 9, "tunnelling_percent_of_conductivity": 26}, "structure": {"cell": {"a": 12.63, "c": 9.124}, "sites": [["Ba", "18f", 0.0381, 0.4715, 0.3025], ["Ga", "3a", 0, 0, 0], ["Ga", "3b", 0, 0, 0.5], ["B", "18f", 0.0522, 0.1762, 0.2332], ["O", "18f", 0.0144, 0.2563, 0.1903], ["O", "18f", 0.0267, 0.8881, 0.1359], ["O", "18f", 0.0458, 0.1486, 0.3815]], "relaxed_in": "r²SCAN", "starting_structure": "a guess, made by putting other elements into another crystal's structure, and relaxing or resizing it with learned potentials"}, "ground_state": {"method": "r²SCAN", "program": "dft", "energy_above_hull_meV_per_atom": 0, "magnetic_order": "none"}, "notes_on_the_results": {"notes": ["The conductivity would be 7% higher without four-phonon scattering, and unchanged in the relaxation-time approximation.", "Our own correction for the longest sound waves, which phono3py's mesh samples poorly, gives 17% of the conductivity.", "The grains' walls are taken to scatter every phonon. The conductivity in grains includes 0.44 W/(m K) of tunnelling, which was calculated again with the walls' scattering added to the modes' widths. The values by axis within one grain include tunnelling.", "Tunnelling isn't calculated again for the mean values without four-phonon scattering and with one isotope of each element, but is held at 0.45 W/(m K).", "By the fitted force constants, the lowest optical mode at Γ is 83 cm⁻¹, moving the atoms mostly perpendicular to c, with 97% of its kinetic energy on Ba; and the lowest mode of the waves that double the cell, at q = (1/2, 0, 1/2), is 53 cm⁻¹, with 77% of its kinetic energy on Ba and 14% on O. A mode can be low because its atoms are heavy, so these shares needn't show which atom is held most loosely.", "At 600 K its phonons are strongly damped. Heat then also shifts their frequencies, which is left out, and can change the value by a third or more.", "A separate calculation of its harmonic spectrum, by frozen waves, found no imaginary mode at its own wavevectors."]}, "run_times": {"this_property": ["Drawing of randomly displaced supercells: 4 s on 4 vCPUs (AMD EPYC).", "r²SCAN single point, 52 runs: from 7 s (96 atoms, 2 k-points) to 58 s (160 atoms, 2×2×2 k-mesh) on 16 vCPUs (AMD EPYC), summing to 14 min.", "r²SCAN DFPT permittivity and Born charges with their ground state (32 atoms, 3×3×3 k-mesh, further k-points of its own for the field's response): 19 s on 16 vCPUs (AMD EPYC).", "phono3py and FourPhonon, phonon Boltzmann transport with three-phonon scattering and randomly sampled four-phonon processes, after a fit of force constants to given forces (32 atoms, 135 three-phonon q-points): 6.0 min on 16 vCPUs (AMD EPYC).", "Together these used 5.3 vCPU-hours."]}}